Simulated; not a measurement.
{"formula": "Ac2MgN2I2", "space_group": "I4/mmm", "property": "relaxed structure and formation energy", "method": {"name": "r²SCAN+rVV10", "program": "our DFT code", "known_error": "On layered crystals in our tests, it missed measured formation enthalpies by 0.08 eV per atom and volumes by 1.9% on average."}, "notes": ["The values with spin–orbit coupling rest on a further run, with no atom moved. All the others leave it out. In our tests on six compounds, our DFT code and VASP differed by 0.01 eV per atom on average in the coupling's effect on the formation energy.", "The hull is built from a list of measured and predicted phases of these elements, in the same method. Most of those were relaxed by a learned potential and then loosely by DFT, which in a few left the potential's cell as it was.", "Our list of phases has no other structure of this formula, so none was compared.", "Actinium has no stable isotope, so this crystal is radioactive."], "caution": "Some of these results are doubtful; see the notes after them.", "structure": {"cell": {"a": 4.273, "c": 19.506}, "sites": [["Mg", "2a", 0, 0, 0], ["Ac", "4e", 0, 0, 0.418], ["N", "4c", 0, 0.5, 0], ["I", "4e", 0, 0, 0.1758]], "relaxed_in": "r²SCAN+rVV10", "before_relaxation": {"source": "a calculated one from the Alexandria database", "space_group": "I4/mmm", "cell": {"a": 4.289, "c": 21.547}, "sites": [["Mg", "2a", 0, 0, 0], ["Ac", "4e", 0, 0, 0.4254], ["N", "4c", 0, 0.5, 0], ["I", "4e", 0, 0, 0.1617]]}}, "values": {"formation_energy_eV_per_atom": -1.548, "energy_above_hull_meV_per_atom": 0, "cohesive_energy_eV_per_atom": 4.69, "band_gap_eV": 0.84, "gap_is_direct": false, "least_direct_gap_eV": 1.4, "density_g_per_cm3": 7.09, "volume_Å3_per_atom": 25.44, "magnetic_order": "none", "formation_energy_with_spin_orbit_eV_per_atom": -1.535, "band_gap_with_spin_orbit_eV": 0.86, "least_direct_gap_with_spin_orbit_eV": 1.36, "dimensions_of_bonding": 2, "is_polar": false, "nearest_neighbours_Å": {"Mg–N": 2.14, "Ac–N": 2.67, "Mg–I": 3.43}, "neighbours": {"Mg": "4 N at 2.14 Å, 8 Ac at 3.42 Å and 2 I at 3.43 Å [MgN₄I₂ octahedron, uneven bonds]", "Ac": "4 N at 2.67 Å, 1 Ac at 3.20 Å, 4 Mg at 3.42 Å and 4 I at 3.53 Å [AcN₄I₄ square antiprism]", "N": "2 Mg at 2.14 Å (180° apart) and 4 Ac at 2.67 Å", "I": "1 Mg at 3.43 Å and 4 Ac at 3.53 Å"}, "lowest_mixture_of_other_formulas": [{"formula": "Ac2NI3", "space_group": "P-1", "share_of_atoms": 0.571, "formation_energy_eV_per_atom": -1.838, "structure_is_by_analogy": true}, {"formula": "Mg3N2", "space_group": "Ia-3", "share_of_atoms": 0.238, "formation_energy_eV_per_atom": -0.961, "structure_is_from": "the Materials Project"}, {"formula": "AcN", "space_group": "Fm-3m", "share_of_atoms": 0.191, "formation_energy_eV_per_atom": -1.354, "structure_is_by_analogy": true}], "energy_above_that_mixture_meV_per_atom": -11}, "notes_on_the_results": {"notes": ["DFT reaches this structure both by itself and after a learned potential has taken the relaxation's first steps. No distortion of lower symmetry was looked for, except any that an order of spins or orbitals brings, so the crystal may be unstable against one.", "Through its 4 N and 2 I, Mg shares faces with 8 Ac, and corners with 4 Mg (Mg–N–Mg 180°). Through its 4 N and 4 I, Ac shares faces with 4 Mg and 5 Ac, and corners with 8 Ac.", "The strongest bonds, judged by their lengths, form layers, and the shortest contact between those is I–I at 4.18 Å.", "The formation energy is relative to hcp Mg, fcc Ac, N₂ molecules and solid I₂.", "No moments survive from a start with parallel spins.", "The band gap is indirect, from the zone-boundary point k = (0.5, 0.5, 0.5) to the zone-boundary point k = (0, 0, 1). The least direct gap lies at the zone-boundary point k = (0, 0, 1). Here k is in the reciprocal axes of the conventional cell.", "At its size, the gap in r²SCAN+rVV10 is typically 20 to 40% too narrow, by our tests, and can be under half the real one."]}, "run_times": {"relaxation_and_ground_state": ["The learned potential PET-MAD, first guess at the structure, which DFT may not use (7 atoms): 14 s on 4 vCPUs (AMD EPYC).", "Our DFT code, r²SCAN+rVV10 single point, 4 runs (7 atoms): from 12 s (49 k-points) to 38 s (64 k-points, spin-polarised) on 4 vCPUs (AMD EPYC), summing to 1.8 min.", "Our DFT code, r²SCAN+rVV10 relaxation, 3 runs (7 atoms): from 47 s (49 k-points, 5 steps) to 2.2 min (100 k-points, 14 steps) on 4 vCPUs (AMD EPYC), summing to 4.0 min.", "Our DFT code, r²SCAN+rVV10 relaxation (7 atoms, 243 k-points, 2 steps): 22 s on 16 vCPUs (Intel Xeon).", "Our DFT code, r²SCAN+rVV10 single point with band energies, 2 runs (7 atoms, 64 k-points): 12 s (bands at 10 k-points) and 17 s (bands at 56 k-points) on 4 vCPUs (AMD EPYC).", "Our DFT code, r²SCAN+rVV10+SOC single point with band energies (7 atoms, 49 k-points, bands at 11 k-points): 52 s on 4 vCPUs (AMD EPYC).", "Together these used 35 vCPU-minutes."]}}